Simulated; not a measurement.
{"formula": "TaRu2P", "space_group": "Pnma", "property": "electric field gradients and quadrupole couplings", "method": {"name": "r²SCAN", "program": "dft", "known_error": "In our tests on 74 crystals, 83 quadrupole couplings of various elements lay typically 10% from the measured ones, and within 25% four times in five, though small ones can be far off."}, "notes": ["The gradients are for atoms at rest. Vzz is the tensor's principal value of largest size. A coupling is the size of eQVzz/h, for the isotope's tabulated quadrupole moment Q (Stone, IAEA, INDC(NDS)-0833, 2021). A site's number counts its element's sites in the structure's order.", "Spin–orbit coupling is left out, which can move the gradients at and beside Ta. In our tests it moved some heavy elements' by next to nothing, and Bi's in Bi₂Se₃ by over half."], "caution": "Some of these results are doubtful; see the notes after them.", "values": {"sites": {"Ta": {"Vzz_1e21_V_per_m2": -12.8, "asymmetry": 0.09, "isotope": "181Ta", "quadrupole_coupling_size_MHz": 985, "highest_NQR_line_MHz": 211}, "Ru1": {"Vzz_1e21_V_per_m2": 3.47, "asymmetry": 0.97, "Vzz_axis": "along b", "isotope": "101Ru", "quadrupole_coupling_size_MHz": 38.6, "highest_NQR_line_MHz": 10.3}, "Ru2": {"Vzz_1e21_V_per_m2": 7.19, "asymmetry": 0.91, "Vzz_axis": "at 81° to its shortest bond (to P)", "isotope": "101Ru", "quadrupole_coupling_size_MHz": 80.0, "highest_NQR_line_MHz": 21.5}, "P": {"Vzz_1e21_V_per_m2": 2.84, "asymmetry": 0.83}}}, "structure": {"cell": {"a": 6.17, "b": 3.906, "c": 9.306}, "sites": [["Ta", "4c", 0.2441, 0.25, 0.1762], ["Ru", "4c", 0.3404, 0.25, 0.4787], ["Ru", "4c", 0.4519, 0.25, 0.9028], ["P", "4c", 0.0751, 0.25, 0.8326]], "relaxed_in": "r²SCAN", "starting_structure": "a guess, made by putting other elements into another crystal's structure, and relaxing or resizing it with learned potentials"}, "ground_state": {"method": "r²SCAN", "program": "dft", "energy_above_hull_meV_per_atom": 0, "magnetic_order": "none"}, "notes_on_the_results": {"notes": ["By Löwdin's projections, Ru1's d orbitals hold 7.37 electrons, and dxy + dx²−y² − (dxz + dyz)/2 − dz² is −0.01, with z along the axis of Vzz; Ru2's d orbitals hold 7.31 electrons, and dxy + dx²−y² − (dxz + dyz)/2 − dz² is +0.19, with z along the axis of Vzz. These counts move charge from anions to cations, so they compare only between sites with like neighbours, and to about 0.03 electron. A positive imbalance makes Vzz more positive, but uneven p orbitals, which aren't counted, often outweigh it.", "At Ta and P, a coarser mesh of k-points may change the gradient by up to a quarter, or by 0.04 × 10²¹ V/m² where it is small.", "Where the asymmetry is near 1, Vzz's sign and axis say little."]}, "run_times": {"this_property": ["r²SCAN single point with electric field gradients, 2 runs (16 atoms): 13 s (384 k-points) and 20 s (840 k-points) on 16 vCPUs (AMD EPYC).", "r²SCAN single point (16 atoms, 384 k-points): 17 s on 16 vCPUs (AMD EPYC).", "Together these used 13 vCPU-minutes."]}}